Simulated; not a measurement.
{"series": "Core levels after adsorption of ethyl compounds, EtX, on bare Ru(0001)", "what_changes": "the head group X", "about": "These values are gathered from the members' own records, and the series may have further members that aren't given here. A pair of members is compared in the methods that have both. The methods disagree on it if two put it in opposite orders, each by more than any stated margin, and it's otherwise too close to tell if one is within that margin. Signs are counted likewise. A percentage is null where the mean size is within the margin. Agreement between methods doesn't show that they're right.", "quantities": [{"quantity": "O 1s binding energy from the Fermi level, in eV", "methods_and_checks": ["Plane-wave PAW DFT in VASP 6.6.1, as the difference of total energies with and without a core hole, corrected on a surface for the hole's periodic images. Each functional takes the same structure, which r²SCAN+rVV10 in our DFT code relaxed, mostly from a learned potential's proposal. Each element's binding energies are tied to one measured line, so the functionals' agreement on their size shows little, and it's their changes between members that test them. The runs have a frozen core, and on our test molecules r²SCAN's 2p shifts of Al, Si, P and S were on average 6 to 7% larger than all-electron PySCF's, by up to 0.6 eV, and some metals' were off by as large a share or more. A small shift whose initial- and final-state parts nearly cancel can be off by a larger one. A member with unlike atoms of an element gives the sort that its note names. Unless the quantity names an element, that atom can be of another element from one member to the next, as the one that binds comes first. Outside metals each face has its own zero, its vacuum level, so a change of binding energy between faces includes that of their potentials, and spectra wouldn't show it as it stands. Members can differ in their site and coverage, and their own records have the known errors."], "members": [{"member": "EtOH", "note": "1s of O in EtOH, bonded to H and C, and to Ru of the surface", "r²SCAN": 532.88, "RPBE": 532.85, "PBEsol": 532.86}, {"member": "EtCOOH", "note": "1s of O in EtCOOH, bonded to C, and to Ru of the surface; its sort is unchecked against measurements", "r²SCAN": 532.29, "RPBE": 532.17, "PBEsol": 532.27}], "agreement": {"margin": 0.1, "all methods": {"on_each_member's_sign": {"agree": 2, "disagree": 0}, "on_each_pair's_order": {"agree": 1, "disagree": 0}}, "RPBE against r²SCAN": {"on_each_member's_sign": {"agree": 2, "disagree": 0}, "on_each_pair's_order": {"agree": 1, "disagree": 0}, "mean_difference": -0.075, "mean_absolute_difference_as_percent_of_the_mean_size": 0.0, "mean_absolute_difference_in_changes_between_members_as_percent_of_their_mean_size": 15.3}, "PBEsol against r²SCAN": {"on_each_member's_sign": {"agree": 2, "disagree": 0}, "on_each_pair's_order": {"agree": 1, "disagree": 0}, "mean_difference": -0.02, "mean_absolute_difference_as_percent_of_the_mean_size": 0.0, "mean_absolute_difference_in_changes_between_members_as_percent_of_their_mean_size": 0.0}}}, {"quantity": "shift of the named atom's line from the free molecule's, in eV", "methods_and_checks": ["Plane-wave PAW DFT in VASP 6.6.1, as the difference of total energies with and without a core hole, corrected on a surface for the hole's periodic images. Each functional takes the same structure, which r²SCAN+rVV10 in our DFT code relaxed, mostly from a learned potential's proposal. Each element's binding energies are tied to one measured line, so the functionals' agreement on their size shows little, and it's their changes between members that test them. The runs have a frozen core, and on our test molecules r²SCAN's 2p shifts of Al, Si, P and S were on average 6 to 7% larger than all-electron PySCF's, by up to 0.6 eV, and some metals' were off by as large a share or more. A small shift whose initial- and final-state parts nearly cancel can be off by a larger one. A member with unlike atoms of an element gives the sort that its note names. Unless the quantity names an element, that atom can be of another element from one member to the next, as the one that binds comes first. Outside metals each face has its own zero, its vacuum level, so a change of binding energy between faces includes that of their potentials, and spectra wouldn't show it as it stands. Members can differ in their site and coverage, and their own records have the known errors."], "members": [{"member": "EtOH", "note": "1s of O in EtOH, bonded to H and C, and to Ru of the surface; counted from free EtOH's O bonded to H and C", "r²SCAN": -0.83, "RPBE": -1.02, "PBEsol": -0.8}, {"member": "EtSH", "note": "2p3/2 of S in EtSH, bonded to H and C, and to 2 Ru of the surface; counted from free EtSH's S bonded to H and C; its sort is unchecked against measurements", "r²SCAN": -0.06, "RPBE": -0.26, "PBEsol": -0.02}, {"member": "EtCOOH", "note": "1s of O in EtCOOH, bonded to C, and to Ru of the surface; counted from free EtCOOH's O bonded to C; its sort is unchecked against measurements", "r²SCAN": -0.72, "RPBE": -0.92, "PBEsol": -0.68}, {"member": "EtI", "note": "3d5/2 of I in EtI, bonded to C, and to 3 Ru of the surface; counted from free EtI's I bonded to C; its sort is unchecked against measurements", "r²SCAN": -0.62, "RPBE": -0.83, "PBEsol": -0.6}], "agreement": {"margin": 0.1, "all methods": {"on_each_member's_sign": {"agree": 3, "disagree": 0, "too_close_to_tell": 1}, "on_each_pair's_order": {"agree": 4, "disagree": 0, "too_close_to_tell": 2}}, "RPBE against r²SCAN": {"on_each_member's_sign": {"agree": 3, "disagree": 0, "too_close_to_tell": 1}, "on_each_pair's_order": {"agree": 4, "disagree": 0, "too_close_to_tell": 2}, "mean_difference": -0.2, "mean_absolute_difference_as_percent_of_the_mean_size": 35.9, "mean_absolute_difference_in_changes_between_members_as_percent_of_their_mean_size": 2.5}, "PBEsol against r²SCAN": {"on_each_member's_sign": {"agree": 3, "disagree": 0, "too_close_to_tell": 1}, "on_each_pair's_order": {"agree": 5, "disagree": 0, "too_close_to_tell": 1}, "mean_difference": 0.0325, "mean_absolute_difference_as_percent_of_the_mean_size": 5.8, "mean_absolute_difference_in_changes_between_members_as_percent_of_their_mean_size": 2.9}}}, {"quantity": "C 1s binding energy from the Fermi level, in eV", "methods_and_checks": ["Plane-wave PAW DFT in VASP 6.6.1, as the difference of total energies with and without a core hole, corrected on a surface for the hole's periodic images. Each functional takes the same structure, which r²SCAN+rVV10 in our DFT code relaxed, mostly from a learned potential's proposal. Each element's binding energies are tied to one measured line, so the functionals' agreement on their size shows little, and it's their changes between members that test them. The runs have a frozen core, and on our test molecules r²SCAN's 2p shifts of Al, Si, P and S were on average 6 to 7% larger than all-electron PySCF's, by up to 0.6 eV, and some metals' were off by as large a share or more. A small shift whose initial- and final-state parts nearly cancel can be off by a larger one. A member with unlike atoms of an element gives the sort that its note names. Unless the quantity names an element, that atom can be of another element from one member to the next, as the one that binds comes first. Outside metals each face has its own zero, its vacuum level, so a change of binding energy between faces includes that of their potentials, and spectra wouldn't show it as it stands. Members can differ in their site and coverage, and their own records have the known errors."], "members": [{"member": "EtOH", "note": "1s of C in EtOH, bonded to 2 H, O and C", "r²SCAN": 286.34, "RPBE": 286.26, "PBEsol": 286.18}, {"member": "EtSH", "note": "1s of C in EtSH, bonded to 2 H, C and S; its sort is unchecked against measurements", "r²SCAN": 285.02, "RPBE": 284.99, "PBEsol": 284.98}, {"member": "EtCOOH", "note": "1s of C in EtCOOH, bonded to 2 O and C; its sort is unchecked against measurements", "r²SCAN": 287.54, "RPBE": 287.31, "PBEsol": 287.43}, {"member": "EtI", "note": "1s of C in EtI, bonded to 2 H, C and I; its sort is unchecked against measurements", "r²SCAN": 283.91, "RPBE": 283.9, "PBEsol": 283.97}], "agreement": {"margin": 0.1, "all methods": {"on_each_member's_sign": {"agree": 4, "disagree": 0}, "on_each_pair's_order": {"agree": 6, "disagree": 0}}, "RPBE against r²SCAN": {"on_each_member's_sign": {"agree": 4, "disagree": 0}, "on_each_pair's_order": {"agree": 6, "disagree": 0}, "mean_difference": -0.0875, "mean_absolute_difference_as_percent_of_the_mean_size": 0.0, "mean_absolute_difference_in_changes_between_members_as_percent_of_their_mean_size": 5.8}, "PBEsol against r²SCAN": {"on_each_member's_sign": {"agree": 4, "disagree": 0}, "on_each_pair's_order": {"agree": 6, "disagree": 0}, "mean_difference": -0.0625, "mean_absolute_difference_as_percent_of_the_mean_size": 0.0, "mean_absolute_difference_in_changes_between_members_as_percent_of_their_mean_size": 6.0}}}, {"quantity": "shift from the substrate's own line, of a surface atom that the species has changed, in eV", "methods_and_checks": ["Plane-wave PAW DFT in VASP 6.6.1, as the difference of total energies with and without a core hole, corrected on a surface for the hole's periodic images. Each functional takes the same structure, which r²SCAN+rVV10 in our DFT code relaxed, mostly from a learned potential's proposal. Each element's binding energies are tied to one measured line, so the functionals' agreement on their size shows little, and it's their changes between members that test them. The runs have a frozen core, and on our test molecules r²SCAN's 2p shifts of Al, Si, P and S were on average 6 to 7% larger than all-electron PySCF's, by up to 0.6 eV, and some metals' were off by as large a share or more. A small shift whose initial- and final-state parts nearly cancel can be off by a larger one. A member with unlike atoms of an element gives the sort that its note names. Unless the quantity names an element, that atom can be of another element from one member to the next, as the one that binds comes first. Outside metals each face has its own zero, its vacuum level, so a change of binding energy between faces includes that of their potentials, and spectra wouldn't show it as it stands. Members can differ in their site and coverage, and their own records have the known errors."], "members": [{"member": "EtOH", "note": "3d5/2 of surface Ru bonded to 9 Ru, and to O of the species", "r²SCAN": -0.17, "RPBE": -0.18, "PBEsol": -0.14}, {"member": "EtSH", "note": "3d5/2 of surface Ru bonded to 9 Ru, and to S of the species; its sort is unchecked against measurements", "r²SCAN": -0.24, "RPBE": -0.23, "PBEsol": -0.22}, {"member": "EtCOOH", "note": "3d5/2 of surface Ru bonded to 9 Ru, and to O of the species; its sort is unchecked against measurements", "r²SCAN": -0.13, "RPBE": -0.13, "PBEsol": -0.09}, {"member": "EtI", "note": "3d5/2 of surface Ru bonded to 9 Ru, and to I of the species; its sort is unchecked against measurements", "r²SCAN": -0.31, "RPBE": -0.3, "PBEsol": -0.28}], "agreement": {"margin": 0.1, "all methods": {"on_each_member's_sign": {"agree": 3, "disagree": 0, "too_close_to_tell": 1}, "on_each_pair's_order": {"agree": 2, "disagree": 0, "too_close_to_tell": 4}}, "RPBE against r²SCAN": {"on_each_member's_sign": {"agree": 4, "disagree": 0}, "on_each_pair's_order": {"agree": 2, "disagree": 0, "too_close_to_tell": 4}, "mean_difference": 0.0025, "mean_absolute_difference_as_percent_of_the_mean_size": 3.5, "mean_absolute_difference_in_changes_between_members_as_percent_of_their_mean_size": 11.5}, "PBEsol against r²SCAN": {"on_each_member's_sign": {"agree": 3, "disagree": 0, "too_close_to_tell": 1}, "on_each_pair's_order": {"agree": 3, "disagree": 0, "too_close_to_tell": 3}, "mean_difference": 0.03, "mean_absolute_difference_as_percent_of_the_mean_size": 14.1, "mean_absolute_difference_in_changes_between_members_as_percent_of_their_mean_size": 9.8}}}]}